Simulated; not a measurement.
{"molecule": "GeMe2(OMe)2", "what": "The cross section and rate for the ionisation of dimethoxydimethylgermane by electrons, with its polarisability, in the gas", "formula": "C4H12GeO2", "ligands": {"Me": "methyl", "OMe": "methoxo"}, "about": "Each species is calculated as one molecule in vacuum, in its lowest form found. Molecules are chosen to fill series, and some have never been made.", "series": ["The ions of MMe2(OMe)2, in the gas", "The ions of GeMe2X2, in the gas", "The ions of GeMeₙ(OMe)2, in the gas", "The ions of GeMe₄₋ₙ(OMe)ₙ, in the gas", "The ions of GeMe2(OMe)ₙ, in the gas"], "method": {"structure": "The lowest form found of the neutral, a singlet, from starts that the learned potential OrbMol-v2 proposed. It was relaxed in ωB97X-D3(BJ), in PySCF.", "cross_section": "The binary-encounter-Bethe (BEB) model of Kim and Rudd (Phys. Rev. A 50, 3954), a formula with no fitted constant, on the binding and kinetic energies of Hartree–Fock orbitals from PySCF 2.15.1. Those are in def2-TZVP. The level with the largest share (49%) of the orbital that ωB97X-D3(BJ)'s ion lacks is moved to ωB97M-V's vertical ionisation energy, as is any that lies above that, and the others keep Hartree–Fock's energies, which are often too deep. The rates depend strongly on those levels, so they're rougher than the peak. It's the total over all the ions that a collision gives, but leaves out excitation followed by autoionisation. Orbitals of like energies are listed together. Atoms beyond Ne have that basis uncontracted, and SBKJC core potentials, after Huo and Kim (Chem. Phys. Lett. 319, 576). Ionisation from those cores is left out.", "on_G₀W₀'s_levels": "The same sum, on ωB97X-D3(BJ)'s orbitals in that basis, with their binding energies from PySCF's G₀W₀ (density-fitted, by analytic continuation), and with no level moved. Each estimates a band of the photoelectron spectrum, without spin–orbit coupling, though beyond about 20 eV a real band often breaks up into satellites. Levels that DFT puts deeper than 40 eV only keep DFT's energies, and are marked so. A level's make-up is Löwdin's, in the free atoms' orbitals.", "dipole_and_polarisability": "ωB97M-V without its VV10 term, in PySCF, with all electrons in x2c-TZVPPall and diffuse functions. The polarisability is the electronic part alone, from the dipole in small static fields."}, "checks_against_measurements": ["On 13 measured peak cross sections of main-group molecules (etchants, CO2 and halides of Si, Ga, Ge and Sn), BEB on Hartree–Fock's levels is off by a mean of 1.54 Å² (20.6%), and it misses the limits that were set beforehand (20% in values, 50% in their differences, and 85% of those with the right sign). Its mean signed error is -9.8%, and its largest is 3.71 Å². Its differences between related molecules are 38% off, and 10 of the 11 that are clearly not zero have the right sign. On those 13, BEB on G₀W₀'s levels is off by 22.7%, and misses the limits too. On 7 more (alcohols, oxides of nitrogen and C2H2), which are too few to judge, the two are off by 12.5% and 20.6%, or 16.1% and 19.5% with a rough value for SiMe4.", "The rates, and the cross sections away from the peak, aren't checked.", "On 240 measured photoelectron bands up to 20 eV, of 50 small closed-shell molecules with no metal (matched in order), G₀W₀ is off by a mean of 0.24 eV (1.6%) and at most 1.0 eV, which passes the limit of 3% that was set beforehand. On 58 measured first bands of closed shells, many with heavy atoms, G₀W₀ is off by a mean of 0.15 eV (1.3%) and at most 0.5 eV, which passes the limit of 3% that was set beforehand. Radicals' aren't checked.", "On 16 measured polarisabilities (of hydrides, halides, three metallocenes and OsO4), ωB97M-V is off by a mean of 0.31 Å³ (3.6%), which passes the limit of 6% that was set beforehand, as do its trends. It had no case like this one, so this counts as unchecked."], "vertical_ionisation_energy_eV": {"ωB97M-V": 9.82, "PBE0-D3(BJ)": 9.39, "r²SCAN-D4": 9.05, "B2GP-PLYP-D3(BJ)": 9.82, "CCSD(T)": 9.98}, "Hartree–Fock_orbitals_[binding_eV,kinetic_eV,electrons]": [[11.3, 39.9, 2, "moved to the ionisation energy"], [11.7, 52.6, 4], [12.6, 40.9, 4], [14.2, 38.4, 2], [15.1, 27.8, 6], [15.6, 27.7, 2], [16.2, 34.8, 4], [16.4, 40.8, 2], [17.1, 34.9, 4], [19.1, 35.4, 2], [24.5, 41.0, 4], [25.5, 33.0, 2], [26.2, 30.5, 2], [35.8, 68.4, 4], [306.0, 436.0, 8], [558.7, 794.4, 4]], "BEB_cross_section_Å²": {"10 eV": 0.0212, "12 eV": 0.308, "15 eV": 1.43, "20 eV": 4.94, "30 eV": 10.6, "50 eV": 15.7, "70 eV": 17.0, "100 eV": 16.9, "200 eV": 13.7, "500 eV": 8.12, "1000 eV": 4.95}, "its_peak": {"eV": 80, "Å²": 17.1}, "BEB_rate_coefficient_for_Maxwellian_electrons_m³_per_s": {"kT = 2 eV": {"value": 2.4e-16, "with_the_methods'_highest_and_lowest_ionisation_energies": [2.3e-16, 3.2e-16]}, "kT = 3 eV": {"value": 2.3e-15, "with_the_methods'_highest_and_lowest_ionisation_energies": [2.2e-15, 2.7e-15]}, "kT = 5 eV": {"value": 1.7e-14, "with_the_methods'_highest_and_lowest_ionisation_energies": [1.7e-14, 1.9e-14]}, "kT = 10 eV": {"value": 1e-13, "with_the_methods'_highest_and_lowest_ionisation_energies": [1e-13, 1.1e-13]}}, "on_G₀W₀'s_levels": {"G₀W₀_levels_[binding_eV,kinetic_eV,electrons,make-up]": [[10.2, 55.4, 4, "72% O 2p"], [10.6, 51.6, 2, "56% O 2p, 25% C 2p"], [11.5, 45.3, 2, "48% O 2p, 22% C 2p"], [11.7, 33.9, 2, "48% C 2p"], [13.3, 41.5, 2, "42% C 2p, 27% O 2p"], [14.3, 29.2, 6, "56% C 2p, 35% H 1s"], [14.8, 31.7, 4, "52% C 2p, 28% H 1s"], [15.1, 29.8, 2, "53% C 2p, 26% H 1s"], [15.2, 37.1, 2, "41% C 2p, 31% O 2p"], [15.6, 30.8, 2, "47% C 2p, 23% O 2p"], [15.8, 37.2, 2, "37% C 2p, 36% O 2p"], [17.5, 35.2, 2, "31% O 2p, 31% C 2p"], [21.9, 42.5, 4, "38% C 2s, 33% H 1s"], [22.5, 33.9, 2, "51% C 2s, 36% H 1s"], [23.2, 30.8, 2, "47% C 2s, 31% H 1s"], [29.9, 70.5, 2, "65% O 2s"], [30.6, 65.8, 2, "63% O 2s"], [280.0, 435.6, 8, "99% C 1s", "DFT's"], [522.3, 793.8, 4, "100% O 1s", "DFT's"]], "BEB_cross_section_Å²": {"12 eV": 0.501, "15 eV": 2.04, "20 eV": 6.32, "30 eV": 12.6, "50 eV": 18.0, "70 eV": 19.3, "100 eV": 18.9, "200 eV": 15.1, "500 eV": 8.94, "1000 eV": 5.43}, "its_peak": {"eV": 76, "Å²": 19.3}, "BEB_rate_coefficient_for_Maxwellian_electrons_m³_per_s": {"kT = 2 eV": 3.3e-16, "kT = 3 eV": 3.1e-15, "kT = 5 eV": 2.2e-14, "kT = 10 eV": 1.2e-13}, "agreement": "Its first level, at 10.19 eV, is 4% above ωB97M-V's vertical ionisation energy. Its peak is 13% above that on Hartree–Fock's levels, and its rate at kT = 3 eV is 33% above theirs."}, "in_ωB97M-V": {"dipole_moment_D": 0.87, "mean_polarisability_Å³": 13.1}, "atoms_in_ωB97X-D3(BJ)_Å": "Ge 0.000 0.000 0.000; C 1.397 1.239 -0.498; H 2.020 0.801 -1.292; H 2.034 1.472 0.367; H 0.955 2.170 -0.880; C 0.542 -1.752 0.608; H 1.212 -1.657 1.475; H -0.339 -2.333 0.913; H 1.069 -2.293 -0.192; C -2.204 -0.907 -1.366; O -1.044 -0.101 -1.442; H -2.851 -0.623 -0.516; H -2.780 -0.779 -2.297; H -1.956 -1.980 -1.264; C -1.592 1.918 1.152; O -1.003 0.644 1.326; H -2.197 1.972 0.229; H -0.833 2.722 1.112; H -2.253 2.118 2.011", "run_times": ["ωB97X-D3(BJ) relaxations of a neutral species, with its vibrations, and its single points in four functionals and with spin–orbit coupling, and its ions at that structure, its Hartree–Fock orbitals and its dipole in small fields, in PySCF (19 atoms): 772 s on 8 vCPUs (AMD EPYC).", "ωB97X-D3(BJ) single points of a neutral and its cation, with the neutral's Hartree–Fock orbitals and G0W0 levels, in PySCF (19 atoms): 118 s on 8 vCPUs (AMD EPYC)."]}